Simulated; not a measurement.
{"formula": "CaRuZn", "space_group": "Imma", "property": "plasma frequency and Fermi velocity", "method": {"name": "r²SCAN", "program": "The DFT code and BoltzTraP2 26.3.1", "known_error": "In our tests on 28 metals, its plasma frequencies missed the measured ones by 13% in the median and were mostly too high, most of all in the magnets Fe and FeSn, at 1.7 and 2.6 times the measured."}, "notes": ["BoltzTraP2 interpolated the bands from 298 irreducible k-points. The sums over the Fermi surface are at 300 K, without spin–orbit coupling. The plasma frequency is Drude's, unscreened. All electrons are taken to have one mean free path λ, which isn't calculated. Correlations that make electrons heavier are left out."], "values": {"plasma_frequency_eV": 4.18, "rms_fermi_velocity_1e5_m_per_s": 4.78, "resistivity_times_mean_free_path_1e-16_ohm_m2": 14.0, "lowest_plasma_frequency_eV": 3.5, "highest_plasma_frequency_eV": 5.28, "resistivity_times_mean_free_path_along_best_axis_1e-16_ohm_m2": 8.77, "resistivity_times_mean_free_path_along_worst_axis_1e-16_ohm_m2": 21.1}, "structure": {"cell": {"a": 5.154, "b": 5.453, "c": 7.675}, "sites": [["Ca", "4e", 0, 0.25, 0.617], ["Ru", "4c", 0.25, 0.25, 0.25], ["Zn", "4a", 0, 0, 0]], "relaxed_in": "r²SCAN", "starting_structure": "a calculated one from the Alexandria database"}, "ground_state": {"method": "r²SCAN", "program": "dft", "energy_above_hull_meV_per_atom": 0, "magnetic_order": "none"}, "notes_on_the_results": {"notes": ["The plasma frequency is 5.28 eV along a, 3.51 along b and 3.50 along c, with a root mean square of 4.18. On their own k-mesh, these sums have 0.53 states per eV and atom at the Fermi level.", "The resistivity times λ is 8.77 × 10⁻¹⁶ Ω m² along a, 19.0 along b and 21.1 along c, with a harmonic mean of 14.0."]}, "run_times": {"this_property": ["r²SCAN single point with band energies (6 atoms, 432 k-points, bands at 125 k-points): 14 s on 4 vCPUs (AMD EPYC).", "r²SCAN single point with band energies, 2 runs (6 atoms, 432 k-points): 10 s (bands at 298 k-points) and 12 s (bands at 320 k-points) on 16 vCPUs (AMD EPYC).", "BoltzTraP2, band interpolation and Boltzmann transport, 2 runs (6 atoms, 5 bands): 5 s (125 irreducible k-points) and 5 s (298 irreducible k-points) on 4 vCPUs (Intel Xeon).", "Together these used 7.5 vCPU-minutes."]}}